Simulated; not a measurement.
{"formula": "Sr8MgMn6O20", "space_group": "P1", "property": "magnetic ground state among collinear orders", "method": {"name": "r²SCAN+U (U = 1.7 eV on Mn)", "program": "dft", "known_error": "On oxides and halides with a U in our tests, it told rightly whether a magnet has a net moment or is an antiferromagnet in 158 of 184, missed measured ordered moments by 0.3 μB on average, and gave an order to 10 of 11 that really have none. Its competing phases and elements may have used any of our builds. Put on one zero, their energies agreed within 0.13 meV per atom in nine of ten, but about one magnetic run in fifty ended in another state."}, "notes": ["The moments are spins alone, and a site's is that within a sphere whose radius is about 0.4 of its atom's shortest bond.", "A label such as Mn1 counts that element's sites, in the structure's order.", "In our tests on oxides, the gap in r²SCAN with a U missed measured ones by 0.5 eV on average, and was about as often too wide as too narrow."], "caution": "Some of these results are doubtful; see the notes after them.", "structure": {"cell": {"a": 5.627, "b": 6.69, "c": 13.313, "alpha": 88.17, "beta": 86.33, "gamma": 65.86}, "sites": [["Sr", "1a", 0, 0, 0], ["Sr", "1a", 0.0004, 0.8878, 0.2575], ["Sr", "1a", 0.2831, 0.4265, 0.0187], ["Sr", "1a", 0.3245, 0.4501, 0.5883], ["Sr", "1a", 0.5232, 0.0056, 0.7919], ["Sr", "1a", 0.6397, 0.8627, 0.5429], ["Sr", "1a", 0.7542, 0.4512, 0.2104], ["Sr", "1a", 0.8096, 0.4296, 0.7796], ["Mg", "1a", 0.4045, 0.6841, 0.3942], ["Mn", "1a", 0.0757, 0.9587, 0.6471], ["Mn", "1a", 0.1758, 0.6961, 0.7983], ["Mn", "1a", 0.3742, 0.2023, 0.3055], ["Mn", "1a", 0.4955, 0.9493, 0.1398], ["Mn", "1a", 0.6559, 0.6907, 0.9891], ["Mn", "1a", 0.8929, 0.207, 0.478], ["O", "1a", 0.0089, 0.024, 0.7867], ["O", "1a", 0.0571, 0.2188, 0.3564], ["O", "1a", 0.1303, 0.8743, 0.4993], ["O", "1a", 0.163, 0.1604, 0.1575], ["O", "1a", 0.2202, 0.1502, 0.6206], ["O", "1a", 0.2952, 0.5019, 0.3114], ["O", "1a", 0.3302, 0.3968, 0.7944], ["O", "1a", 0.3948, 0.7159, 0.891], ["O", "1a", 0.3911, 0.7276, 0.1026], ["O", "1a", 0.401, 0.7327, 0.6869], ["O", "1a", 0.4854, 0.8689, 0.284], ["O", "1a", 0.5085, 0.0173, 0.9993], ["O", "1a", 0.6081, 0.1617, 0.1862], ["O", "1a", 0.6095, 0.1276, 0.4027], ["O", "1a", 0.6818, 0.5113, 0.4788], ["O", "1a", 0.7512, 0.1632, 0.6112], ["O", "1a", 0.7923, 0.3908, 0.9882], ["O", "1a", 0.8551, 0.7379, 0.116], ["O", "1a", 0.9147, 0.7063, 0.8933], ["O", "1a", 0.9394, 0.7321, 0.6833]], "relaxed_in": "r²SCAN+U (U = 1.7 eV on Mn)", "starting_structure": "a calculated one from the Materials Project"}, "values": {"magnetic_order": "antiferromagnetic", "kind_of_order_is_decided_in_this_method": false, "net_moment_μB_per_formula_unit": 0.0, "site_moments_μB": {"Mn1": [2.46, -2.46], "Mn2": [2.69, -2.69], "Mn3": [2.66, -2.66], "Mn4": [2.5, -2.5], "Mn5": [3.08, -3.08], "Mn6": [3.19, -3.19], "O11": [0.04, -0.04], "O18": [0.04, -0.04], "O19": [0.04, -0.04]}, "list_of_orders": [{"order": "the ground state's order (spins opposed in all of the Mn1–Mn2 pairs at 2.58 Å, none of the Mn3–Mn4 pairs at 2.71 Å, all of the Mn1–Mn6 pairs at 2.77 Å, none of the Mn3–Mn6 pairs at 3.43 Å, none of the Mn2–Mn5 pairs at 3.75 Å, none at 3.81 Å and all of the Mn1–Mn2 pairs at 5.63 Å)", "energy_meV_per_magnetic_atom": -11.5}, {"order": "spins opposed in all of the Mn1–Mn2 pairs at 2.58 Å, none of the Mn3–Mn4 pairs at 2.71 Å, all of the Mn1–Mn6 pairs at 2.77 Å, none of the Mn3–Mn6 pairs at 3.43 Å, none of the Mn2–Mn5 pairs at 3.75 Å, none at 3.81 Å and none of the Mn1–Mn2 pairs at 5.63 Å", "energy_meV_per_magnetic_atom": -11.2}, {"order": "spins opposed in all of the Mn1–Mn2 pairs at 2.58 Å, all of the Mn3–Mn4 pairs at 2.71 Å, all of the Mn1–Mn6 pairs at 2.77 Å, none of the Mn3–Mn6 pairs at 3.43 Å, none of the Mn2–Mn5 pairs at 3.75 Å, none at 3.81 Å and all of the Mn1–Mn2 pairs at 5.63 Å", "energy_meV_per_magnetic_atom": -10.2}, {"order": "parallel spins", "energy_meV_per_magnetic_atom": 0}, {"order": "spins opposed in all of the Mn1–Mn2 pairs at 2.58 Å, all of the Mn3–Mn4 pairs at 2.71 Å, all of the Mn1–Mn6 pairs at 2.77 Å, all of the Mn3–Mn6 pairs at 3.43 Å, all of the Mn2–Mn5 pairs at 3.75 Å, all at 3.81 Å and all of the Mn1–Mn2 pairs at 5.63 Å", "energy_meV_per_magnetic_atom": 35}]}, "ground_state": {"method": "r²SCAN+U", "program": "dft", "energy_above_hull_meV_per_atom": 87}, "notes_on_the_results": {"notes": ["A second start reached a lower form with another magnetic state, so the kind of order isn't decided.", "By their coarse meshes of k-points, the list's energies can be several meV off.", "Started from a learned potential's guess instead, DFT relaxes the crystal into another form, with space group P1 and 13.02 Å³ per atom, which is 9 meV per atom lower, and which the energy above the hull doesn't count. That form is ferrimagnetic, with moments of up to 3.21 μB within atomic spheres.", "The magnetic order is undecided, since the lowest states are too close to rank with confidence. One of them has a net moment of 8.0 μB per formula unit, and the values are for another. Spins are opposed in all of the Mn4–Mn5 pairs at 2.56 Å and in all of the Mn1–Mn2 pairs at 2.56 Å. The pairs that O bridges at over 140° are Mn–O–Mn at 3.76 to 3.84 Å (147 to 175°), all parallel.", "This is the lowest state found from 47 collinear starts. The list's distances and energies, per Mn, are from rougher runs with fewer k-points, on the structure relaxed from parallel spins. With the two compared states relaxed and with the full k-points, this state lies 12.8 meV per Mn below parallel spins. The list leaves out further states, from −10.1 up.", "The electrons with a U may settle in several states, and this is the lowest that a search found in this cell."]}}